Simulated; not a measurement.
{"formula": "CaGa2S4", "space_group": "Fddd", "property": "phonon spectrum", "method": {"name": "harmonic phonons by finite displacements in r²SCAN", "program": "The DFT code for the forces and phonopy 4.13 for the interpolation, with our own scripts for the force constants and sums", "known_error": "In our tests of r²SCAN on insulators without moments, the highest optical frequency at Γ, without any longitudinal shift, was typically 1.3% from the measured one (91 crystals) and the entropy at 298 K 1.2% (62), with nine in ten within about 6 and 4%, but one soft polar mode was 30% too low."}, "notes": ["The force constants are from frozen waves at 2 distinct wavevectors, on a superlattice that is at least 12 Å across.", "The LO–TO splitting is from Born charges and ε∞ found by perturbation theory with r²SCAN.", "The sums over the modes are given whether or not the crystal survives to each temperature, and leave out anharmonicity and thermal expansion.", "An instability between the calculated wavevectors could be missed, as could a weak one to a uniform strain.", "The Debye temperature is that of a Debye spectrum with the same mean frequency, and can lie far from the usual one, which rests on the sound waves.", "A negative frequency is an imaginary one.", "Wavevectors q are in the reciprocal axes of the conventional cell.", "The remaining notes are on the crystal's structure and ground state.", "The gap in r²SCAN is typically 20 to 30% too narrow, by our tests."], "caution": "Some of these results are doubtful; see the notes after them.", "structure": {"origin_choice": 2, "cell": {"a": 12.15, "b": 20.129, "c": 20.23}, "sites": [["Ca", "8a", 0.125, 0.125, 0.125], ["Ca", "8b", 0.125, 0.125, 0.625], ["Ca", "16g", 0.125, 0.125, 0.3728], ["Ga", "32h", 0.0861, 0.3043, 0.2498], ["Ga", "32h", 0.1243, 0.2617, 0.7507], ["S", "32h", 0.0008, 0.3439, 0.4986], ["S", "32h", 0.0015, 0.2502, 0.6653], ["S", "32h", 0.0014, 0.0002, 0.9147], ["S", "32h", 0.0158, 0.0814, 0.7512]], "relaxed_in": "r²SCAN", "starting_structure": "a calculated one from the Materials Project"}, "values": {"has_imaginary_modes": false, "highest_frequency_cm-1": 412, "optical_frequencies_at_gamma_cm-1": [55, 72, 73, 74, 77, 77, 81, 82, 82, 82, 83, 84, 86, 89, 92, 92, 92, 93, 93, 95, 96, 96, 97, 97, 97, 99, 100, 102, 105, 105, 110, 111, 114, 116, 116, 116, 116, 118, 119, 120, 121, 122, 123, 125, 129, 129, 134, 135, 142, 144, 144, 144, 144, 145, 145, 148, 151, 151, 154, 154, 154, 160, 164, 166, 166, 170, 172, 172, 174, 175, 176, 178, 179, 180, 180, 181, 182, 182, 184, 184, 186, 186, 190, 192, 193, 193, 197, 198, 200, 201, 202, 203, 203, 204, 204, 206, 206, 207, 208, 210, 212, 275, 276, 285, 286, 286, 289, 290, 291, 292, 292, 296, 297, 298, 298, 305, 305, 305, 308, 313, 314, 315, 315, 316, 317, 332, 333, 335, 335, 337, 340, 341, 341, 344, 344, 359, 360, 360, 360, 361, 361, 361, 364, 364, 365, 366, 367, 369, 369, 372, 374, 380, 380, 390, 390, 390, 395, 396, 398, 398, 402, 406, 406, 410, 411], "frequencies_at_zone_boundary_cm-1": {"q = (1, 0, 0)": [60, 60, 60, 60, 64, 64, 65, 65, 68, 68, 72, 72, 75, 75, 80, 80, 90, 90, 92, 92, 93, 93, 101, 101, 102, 102, 103, 103, 105, 105, 108, 108, 110, 110, 110, 110, 116, 116, 117, 117, 123, 123, 123, 123, 125, 125, 130, 130, 131, 131, 133, 133, 138, 138, 139, 139, 142, 142, 147, 147, 152, 152, 160, 160, 162, 162, 166, 166, 168, 168, 171, 171, 172, 172, 176, 176, 177, 177, 181, 181, 186, 186, 188, 188, 188, 188, 188, 188, 195, 195, 196, 196, 199, 199, 199, 199, 206, 206, 206, 206, 223, 223, 224, 224, 283, 283, 283, 283, 289, 289, 290, 290, 295, 295, 296, 296, 300, 300, 301, 301, 308, 308, 309, 309, 320, 320, 324, 324, 335, 335, 336, 336, 340, 340, 344, 344, 354, 354, 354, 354, 357, 357, 358, 358, 363, 363, 364, 364, 368, 368, 368, 368, 378, 378, 379, 379, 393, 393, 394, 394, 401, 401, 402, 402, 404, 404, 412, 412]}, "dispersion_cm-1": {"(ζ, 0, 0)": {"ζ = 0": [0, 0, 0, 55, 72, 73, 74, 77, 77, 81, 82, 82, 82, 83, 84, 86, 89, "…", 406, 406, 408, 410, 411], "ζ = 1/2*": [36, 42, 63, 64, 66, 67, 69, 73, 73, 74, 75, 76, 82, 84, 85, "…", 405, 406, 407, 410, 410], "ζ = 1": [60, 60, 60, 60, 64, 64, 65, 65, 68, 68, 72, 72, 75, 75, 80, 80, 90, 90, 92, 92, 93, 93, 101, 101, 102, 102, 103, 103, 105, 105, 108, 108, "…", 394, 394, 401, 401, 402, 402, 404, 404, 412, 412]}, "(0, ζ, 0)": {"ζ = 0": [0, 0, 0, 55, 72, 73, 74, 77, 77, 81, 82, 82, 82, 83, 84, 86, 89, "…", 404, 406, 406, 410, 411], "ζ = 1/2*": [21, 24, 47, 61, 64, 68, 74, 75, 75, 78, 78, 79, 79, 80, 85, "…", 403, 406, 406, 410, 410], "ζ = 1*": [42, 42, 47, 47, 72, 72, 74, 74, 76, 76, 77, 77, 81, 81, 82, 82, 90, 90, 91, 91, 94, 94, 96, 96, 98, 98, 101, 101, 102, 102, "…", 399, 399, 401, 401, 405, 405, 406, 406, 407, 407]}, "(0, 0, ζ)": {"ζ = 0": [0, 0, 0, 55, 72, 73, 74, 77, 77, 81, 82, 82, 82, 83, 84, 86, 89, "…", 402, 406, 406, 410, 411], "ζ = 1/2*": [-9, 24, 35, 43, 63, 72, 72, 75, 76, 79, 82, 83, 83, 84, 84, "…", 403, 405, 406, 411, 412], "ζ = 1*": [17, 17, 46, 46, 64, 64, 71, 71, 72, 72, 81, 81, 82, 82, 85, 85, 85, 85, 92, 92, 94, 94, 97, 97, 99, 99, 100, 100, 101, 101, "…", 396, 396, 396, 396, 401, 401, 404, 404, 412, 412]}}, "density_of_states": {"bin_width_cm-1": 25, "percent_of_modes": [0, 1, 5, 10, 12, 8, 9, 11, 6, 0, 0, 8, 6, 6, 9, 5, 4]}, "mean_frequency_cm-1": 217, "mean_frequency_by_element_cm-1": {"Ca": 139, "Ga": 186, "S": 252}, "debye_temperature_of_the_mean_frequency_K": 416, "widest_gap_cm-1": 34, "branch_groups": [{"branches": 104, "range_cm-1": [0, 241], "kinetic_energy_percent": {"S": 44, "Ga": 33, "Ca": 23}}, {"branches": 64, "range_cm-1": [275, 412], "kinetic_energy_percent": {"S": 78, "Ga": 22}}], "zero_point_energy_meV_per_atom": 40.3, "vibrational_free_energy_meV_per_atom": {"50 K": 40, "100 K": 37, "200 K": 22, "298 K": -4, "600 K": -122, "1000 K": -338}, "vibrational_entropy_J_per_K_mol_atoms": {"50 K": 2.6, "100 K": 8.8, "200 K": 20.3, "298 K": 28.8, "600 K": 45.3, "1000 K": 57.8}, "isochoric_heat_capacity_J_per_K_mol_atoms": {"50 K": 5.5, "100 K": 12.9, "200 K": 20.0, "298 K": 22.4, "600 K": 24.3, "1000 K": 24.7}, "isochoric_specific_heat_at_298_K_J_per_g_K": 0.51, "mean_on_site_force_constant_N_per_m": {"Ca": 50, "Ga": 192, "S": 140}, "rms_displacement_along_one_axis_at_298_K_Å": null, "rms_displacement_along_one_axis_at_0_K_Å": null, "rms_displacement_by_axis_at_298_K_Å": null}, "ground_state": {"method": "r²SCAN", "program": "dft", "energy_above_hull_meV_per_atom": 0, "magnetic_order": "none"}, "notes_on_the_results": {"notes": ["No mode is imaginary at the wavevectors that were calculated. Between them the interpolation dips to 9i cm⁻¹ in a few modes, which is probably its own error.", "The optical frequencies at Γ are without the shift of the longitudinal modes, which takes none above the highest.", "The zone's boundary is listed only where a wave doubles the cell. The softest mode there has 51% of its kinetic energy on Ga, 37% on S and 12% on Ca.", "The displacements are unsettled and may be far off, and the sums at 50 to 200 K are less sure than the rest, since they rest on the longest waves, which the interpolation makes too soft.", "The dispersion's lines are in the reciprocal axes of the conventional cell, and run from Γ up to the wave that doubles the primitive cell. A point with * is interpolated, which is least sure for the lowest branches, and can make a real mode imaginary. At ζ = 0 the longitudinal modes have their shift for that direction. Here the interpolation may well make the lowest modes too soft. Only the lowest and the highest modes are listed, and … stands for the rest."]}, "run_times": {"this_property": ["r²SCAN single point, 67 runs: from 17 s (56 atoms, 16 k-points) to 2.7 min (112 atoms, 8 k-points) on 16 vCPUs, summing to 39 min.", "r²SCAN DFPT permittivity and Born charges with their ground state (56 atoms, 2×2×2 k-mesh, further k-points of its own for the field's response): 92 s on 16 vCPUs (AMD EPYC).", "phonopy, phonon spectrum and thermal properties from given force constants (56 atoms): 17 s on 4 vCPUs (AMD EPYC).", "phonopy, phonon density of states from given force constants (56 atoms): 5 s on 4 vCPUs (AMD EPYC).", "phonopy, phonon dispersion from given force constants (56 atoms): 3 s on 4 vCPUs (AMD EPYC).", "Together these used 11 vCPU-hours."]}}